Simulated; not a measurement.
{"formula": "Ba5(PO4)3Br", "space_group": "P6_3/m", "property": "spin–orbit splittings at the band edges", "method": {"name": "r²SCAN with spin–orbit coupling", "program": "dft", "known_error": "In our tests on 11 semiconductors with no atom heavier than tellurium, r²SCAN's split-off energies were typically 5% under the measured ones (in Carrier and Wei, arXiv:cond-mat/0403409), while its gaps are usually too narrow, and its spin splittings have had only one test against measurement (Sakano et al., arXiv:1205.3005)."}, "notes": ["The bands, and so the gap, were made self-consistent with spin–orbit coupling, with no atom moved.", "The crystal has an inversion, which with time reversal keeps every level twofold, so no band's spins are split.", "The remaining notes are on the crystal's structure and ground state.", "The gap in r²SCAN is typically 20 to 30% too narrow, by our tests."], "structure": {"cell": {"a": 10.384, "c": 7.681}, "sites": [["Ba", "4f", "1/3", "2/3", 0.0017], ["Ba", "6h", 0.0147, 0.2678, 0.25], ["P", "6h", 0.4096, 0.3703, 0.25], ["O", "6h", 0.131, 0.653, 0.25], ["O", "6h", 0.5397, 0.1221, 0.25], ["O", "12i", 0.0892, 0.3598, 0.5862], ["Br", "2b", 0, 0, 0]], "relaxed_in": "r²SCAN", "starting_structure": "a measured one from the Crystallography Open Database"}, "values": {"r²SCAN_gap_without_the_coupling_eV": 5.81, "r²SCAN_gap_with_the_coupling_eV": 5.8, "valence_top_at": "M", "conduction_bottom_at": "Γ", "valence_spin_splitting_meV": 0, "valence_spin_splitting_coefficient_α_eV_Å": 0, "conduction_spin_splitting_meV": 0, "conduction_spin_splitting_coefficient_α_eV_Å": 0}, "ground_state": {"method": "r²SCAN", "program": "dft", "energy_above_hull_meV_per_atom": 0, "magnetic_order": "none"}, "notes_on_the_results": {"notes": ["Without the coupling, neither edge is a threefold level that lies clear of the other bands, so no split-off energy is given."]}, "run_times": {"this_property": ["r²SCAN+SOC single point with band energies (42 atoms, 3×3×3 k-mesh, with a search for the band edges over many further k-points): 44 s on 16 vCPUs (AMD EPYC)."]}}